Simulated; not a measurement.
{"formula": "Ca4As3", "space_group": "Pbam", "property": "point defect", "of": {"defect": "C on As's site", "site": ["As", "4f", 0, 0.5, 0.1218]}, "method": {"name": "r²SCAN+rVV10 supercell at one k-point, searched from several starting structures in PBEsol, corrected for its size, and set against HSE06's band edges", "program": "VASP 6.6.1, with our DFT code for the band edges and the permittivity, and pydefect 0.10.1 for the correction", "known_error": "Twenty-four acceptors' levels were 0.26 eV from measured ones on average, and mostly too deep; formation energies were 0.5 eV off for Schottky and Frenkel pairs, nearly all in halides, and a like calculation of neutral oxygen vacancies was 0.8 eV off."}, "notes": ["Charges from +1 to −1 were calculated, in a supercell of 56 atoms whose images lie 10.3 Å apart. There, at one mean-value k-point, away from Γ, VASP relaxed ten defect structures with PBEsol, and then, with r²SCAN+rVV10, the best at each charge that the defect held. A relaxation stops, often at its first step in the second functional, once it is predicted to gain under 4 meV more in the first or 8 meV in the second, and that gain is counted. One that runs out of steps may have up to 50 meV left. The size correction (after Kumagai and Oba) uses a static permittivity of 18 to 24 by axis. Of three sites it is on the one that is lowest at a charge of −1, by 0.64 and 1.19 eV in PBEsol. Its other charges were started only there, and on another site its levels may differ. Of the five sites that As has, only three were calculated.", "Only the nearest neighbours are listed, so longer bonds may be left out."], "caution": "Some of these results are doubtful; see the notes after them.", "structure": {"cell": {"a": 11.48, "b": 12.018, "c": 10.346}, "sites": [["Ca", "4e", 0, 0, 0.1852], ["Ca", "4g", 0.1014, 0.2929, 0], ["Ca", "4g", 0.2261, 0.5766, 0], ["Ca", "4h", 0.1247, 0.1365, 0.5], ["Ca", "8i", 0.0938, 0.7357, 0.2725], ["Ca", "8i", 0.1762, 0.4338, 0.3235], ["As", "4f", 0, 0.5, 0.1218], ["As", "4g", 0.1394, 0.8571, 0], ["As", "4h", 0.0388, 0.5975, 0.5], ["As", "4h", 0.1354, 0.8864, 0.5], ["As", "8i", 0.1631, 0.1763, 0.2335]], "relaxed_in": "r²SCAN+rVV10", "starting_structure": "a measured one from the Crystallography Open Database"}, "values": {"stable_charges": null, "transition_levels": null, "formation_energy_with_fermi_level_at_valence_band_top_eV": null, "formation_energy_with_fermi_level_in_mid_gap_eV": null}, "ground_state": {"method": "r²SCAN+rVV10", "program": "our DFT code", "energy_above_hull_meV_per_atom": 0, "magnetic_order": "none"}, "notes_on_the_results": {"notes": ["The band edges are HSE06's, by our DFT code, 1.1 eV apart. Aligned by the mean electrostatic potential, HSE06's valence-band top lies 0.19 eV below r²SCAN+rVV10's, and its conduction-band bottom 0.18 eV above r²SCAN+rVV10's, whose gap is 0.75 eV with the supercell's settings. Unless it is said below, a deep level stays put while those edges move, so its depth changes by that edge's shift.", "The defect's levels aren't settled, since at a charge of +1 the whole cell rearranged. Started from the same rearrangement, the perfect supercell gains nothing that matters in PBEsol, so the rearrangement is the defect's own, and reaches too far for this cell.", "The study goes on without counting those runs of the defect, so none of the numbers below is settled. That leaves no calculated state at a charge of +1, though one there may be stable. It may lie far lower, so any formation energy below may be far too high, and any charge beyond those that were calculated is a guess. As the Fermi level rises through the gap, the defect's charge goes from 0 to −1. (0/−1) lies 0.29 eV above the valence-band top and 0.84 eV below the conduction-band bottom: its hole traps itself on a single C (one with 1 As and 6 Ca neighbours). That comes from the closed shell's own orbital, counted from the band edge, which avoids the self-interaction that spreads such a carrier. This level moves with that edge, so HSE06's shift is no part of its depth. In our tests a carrier that spreads this far over its neighbours came out 0.2 to 0.3 eV too deep in a cell of the usual size. So this acceptor may really be shallow.", "At a charge of −1, it has 1 As at 2.17 Å and 6 Ca at 2.75 to 2.91 Å, where As had 1 As at 2.52 Å and 6 Ca at 3.02 Å, and lies 0.3 Å off the site. At a charge of 0 the defect has the trapped hole. 41% of its orbital is on one C, with 14% on one As and 14% in all on two Ca nearby. The C's bond to As, of 2.17 Å, shortens by 0.14 Å, and its 6 bonds to Ca, of 2.75 to 2.91 Å, lengthen by between 0.00 and 0.24 Å.", "Formation energy, not settled: 2.89 eV with the Fermi level in mid-gap (3.16 eV at the valence-band top and 2.32 eV at the conduction-band bottom), under the conditions of growth that favour the defect most, with chemical potentials, counted from the elements at 0 K, of 0.00 eV for C and −1.40 eV for As, in equilibrium with elemental C and solid Ca₃As₂ from our own calculations.", "At a charge of 0 the defect can capture an electron from the conduction-band bottom, which frees 0.84 eV. Its luminescence isn't settled, since its levels aren't, so these numbers are only for information. The atoms then move, by 1.9 amu^½ Å in mass-weighted distance, and give 0.38 eV to phonons, so the emission peaks at 0.46 eV. Of that relaxation, 0.12 eV is the correction for the cell's size, mostly for the ions' polarisation beyond it. The motion and its forces are only those within the cell. By the forces that set off that motion, the phonons' mean energy is 37 meV, and so the Huang–Rhys factor is 10. That makes the band 0.28 eV wide at half its height in the cold, and 0.35 eV at 300 K. The two states' parabolas cross 0.14 eV up, which is the classical barrier to capture without light. Any error in HSE06's gap passes into these energies.", "At a charge of +1 at least one starting structure didn't settle, or rearranged the whole cell, and is left out.", "These further numbers aren't settled. A state at a charge of +1 isn't counted, since the whole cell rearranged. If it is counted, then by r²SCAN+rVV10's own states, at +1 and −1, without the trapped one, (+1/−1) lies 0.32 eV above the valence-band top.", "The remaining notes are on the crystal's structure and ground state.", "An estimate puts this formula's other structure higher. It rests on a stored DFT result in ABINIT's r²SCAN, shifted by a fit to the scale of our DFT code's r²SCAN+rVV10. Only the shift depends on a structure that a learned potential relaxed.", "At its size, the gap in r²SCAN+rVV10 is typically 20 to 40% too narrow, by our tests, and can be under half the real one."]}, "run_times": {"this_property": ["Our DFT code, r²SCAN single point (56 atoms, 8 k-points): 45 s on 4 vCPUs (AMD EPYC).", "Our DFT code, r²SCAN single point (56 atoms, 36 k-points): 40 s on 16 vCPUs (AMD EPYC).", "Our DFT code, r²SCAN single point with band energies, 2 runs (56 atoms, 3×3×3 k-mesh): 30 s (bands at 8 k-points) and 70 s (bands at 42 k-points) on 16 vCPUs (AMD EPYC).", "Our DFT code, r²SCAN single point with band energies (56 atoms, 3×3×3 k-mesh, bands at 4 k-points): 80 s on 4 vCPUs (Intel Xeon 6975P-C).", "Our DFT code, HSE06 single point with band energies (56 atoms, 4 k-points, bands at 1 k-point): 35 min on 32 vCPUs (Intel Xeon).", "Our DFT code, r²SCAN DFPT Γ-point phonons, permittivity and Born charges with their ground state (56 atoms, 3×3×3 k-mesh, further k-points of its own for the field's response): 28 s on one H100 GPU.", "pydefect, finite-size charge corrections, 18 runs: 2 to 3 s each on 4 vCPUs, summing to 44 s.", "Its runs, timed or not, include those on the perfect crystal, and any on an element, but not those behind its hull of competing phases."]}}